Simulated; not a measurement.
{"property": "migration barrier, by several methods", "host": "SnO2", "host_structure": "rutile", "defect": "interstitial P", "charge": 3, "unpaired_electrons": 0, "definition": "The highest point of the lowest path that was found on which the guest can travel without end in at least one direction, counted from the defect's lowest form (a form is a relaxed local minimum), at a fixed charge and spin. As for diffusion in equilibrium, the path needn't pass through that form, though a guest that starts there has to get out of it first. The guest may take a host atom's site while that atom stays beside it (within 3.3 Å for the lowest form, unless the path has a lower one, and about 4.7 Å on the way, or 0.3 Å more in the larger cell). It leaves out the energy to form the defect, and any trapping at others. That path is r²SCAN's, for travel along [0 0 1]. A rough first look in r²SCAN tried the charges +5, +3, +1 and −1, and set aside −1, for which it had no lowest form that held its carriers. This one was taken as the lowest of the rest over part of the gap. It needn't be the stable one at a given Fermi level.", "in_every_method": "The structures are r²SCAN's, in fixed supercells on the host's r²SCAN lattice, and the other methods' values are at those. A method shares the doubts of those that it builds on. There is no zero-point, thermal or spin–orbit term, and the two functionals have no added dispersion term. The values are for supercells with no spin polarisation, and a state with opposite moments on two parts of the defect can be lower. A charged cell has a uniform background, and no correction, which would nearly cancel in a barrier.", "check_against_measurements": "The only measured barriers of interstitials in oxides were of H, Li and He in TiO₂, SnO₂ and In₂O₃. The methods agreed far better with each other than with those. The search can miss a lower form or path, which no later method would mend, and a measured barrier can include trapping or be along a harder direction.", "methods": [{"method": "r²SCAN", "program": "dft", "how": "Plane-wave PAW DFT, on the host's r²SCAN lattice, with the supercell fixed and all atoms free. Forms were relaxed from many starts and joined by climbing-image elastic bands, in r²SCAN at 420 eV, in 72 sites with one mean-value k-point. The search then went on from its low forms and hops in 270 sites with one mean-value k-point. In all it took 123 relaxations and 116 bands in r²SCAN. r²SCAN's barrier is from single points on the deciding structures, at 520 eV with 2×2×2 k-points. Those runs were made earlier, and aren't among the times below.", "known_error": "It missed 5 measured barriers in oxides by 0.42 eV on average (at worst 1.16 too low).", "doubts": ["Some of these results are doubtful; see the notes after them."], "barrier_eV": 1.76, "notes_on_the_results": {"doubts": ["At the lowest form or the saddle a carrier is only weakly bound, and spreads over much of the supercell."]}}, {"method": "HSE06", "program": "dft", "how": "r²SCAN's value, plus the change from r²SCAN to HSE06 in self-consistent single points, in 72 sites at 520 eV with one mean-value k-point.", "known_error": "It missed 5 measured barriers in oxides by 0.44 eV on average (at worst 1.17 too low).", "barrier_eV": 1.85}, {"method": "RPA+ on r²SCAN's orbitals", "program": "dft", "how": "r²SCAN's value, plus the change from r²SCAN to exact exchange with random-phase correlation and a local short-range correction, evaluated once on r²SCAN's orbitals. That is for the whole cell of 72 sites at 500 eV, without the cores' correlation, at the one k-point (0, 0, 0).", "known_error": "It missed 5 measured barriers in oxides by 0.47 eV on average (at worst 1.16 too low). Another k-point moved its change by up to 0.24 eV in a test with a small gap, and by 0.03 or less in four others.", "why_null": "r²SCAN's own value at that k-point differs by 1.75 eV from that with the cell's usual sampling, so its electronic state differs there, or the defect's levels disperse too widely for one k-point.", "barrier_eV": null, "each_run_with_its_scf": ["14.0 minutes on 32 vCPUs, with 20 GiB", "14.2 minutes on 32 vCPUs, with 20 GiB"]}, {"method": "RPA+ on HSE06's orbitals", "program": "dft", "how": "HSE06's value, plus the change from HSE06 to exact exchange with random-phase correlation and a local short-range correction, evaluated once on HSE06's orbitals. That is for the whole cell of 72 sites at 500 eV, without the cores' correlation, at the one k-point (½, ½, 0).", "known_error": "It missed 5 measured barriers in oxides by 0.47 eV on average (at worst 1.16 too low). Other k-points moved its change by up to 0.05 eV in five hops in Si and Ge.", "why_null": "HSE06's own value at that k-point differs by 1.78 eV from that with the cell's usual sampling, so its electronic state differs there, or the defect's levels disperse too widely for one k-point.", "barrier_eV": null, "each_run_with_its_scf": ["18.3 minutes on 32 vCPUs, with 28 GiB", "19.9 minutes on 32 vCPUs, with 28 GiB"]}, {"method": "CCSD(T) embedded in RPA+", "program": "dft", "how": "The value in RPA+ on HSE06's orbitals, plus the change when coupled cluster with singles, doubles and perturbative triples replaces it for 84 electrons on and around 1 P, 1 Sn and 9 O, in the same cell and at the same k-point. It keeps about 8 to 11 virtual natural orbitals for each occupied one, with an MP2 correction for more. The rest of the crystal stays in RPA+.", "known_error": "It missed 5 measured barriers in oxides by 0.46 eV on average (at worst 1.13 too low). A larger region or more virtual orbitals moved it by up to 0.03 eV in five simple closed-shell hops.", "why_null": "HSE06's own value at that k-point differs by 1.78 eV from that with the cell's usual sampling, so its electronic state differs there, or the defect's levels disperse too widely for one k-point.", "barrier_eV": null, "each_run_with_its_scf_and_rpa": ["95.8 minutes on 60 vCPUs, with 55 GiB", "108.5 minutes on 60 vCPUs, with 55 GiB"]}], "warnings_in_those_runs": {"excitonic_instability": "This calculation may have missed a lower-energy state that has a band gap or unpaired electrons.", "gap_may_close": "In an SCF for embedding: The band gap may be spurious or overestimated because this calculation uses exact exchange with too few k-points.", "correlation_precision": "With these settings, the correlated method runs partly below double precision."}, "structures": {"about": "r²SCAN's places in the smaller cell, in Å, of the atoms near the change, at the minimum and then at the saddle, where like atoms are paired by nearness. The saddle needn't lie beside the minimum, so the arrows needn't show a single hop, and an atom's periodic image may be nearer to the guest than the place that is shown. A star marks CCSD(T)'s region.", "unit_cell_ang": [[4.76, 0.0, 0.0], [0.0, 4.76, 0.0], [0.0, 0.0, 3.2]], "supercell_ang": [[9.52, 0.0, 0.0], [0.0, 9.52, 0.0], [4.76, 4.76, 9.601]], "atoms": ["P* 0.00 0.00 0.00 → -0.02 -1.42 -0.38", "Sn* -0.29 2.36 0.00 → -0.16 1.30 0.09", "O* -1.35 -0.80 0.00 → -1.37 -0.63 -0.01", "O* 0.73 -0.28 -1.36 → 0.68 -0.39 -1.36", "O* 0.73 -0.28 1.36 → 0.68 -0.24 1.27", "O* 1.47 -2.53 0.00 → 1.21 -2.38 0.02", "O* -1.00 -3.03 -1.59 → -0.77 -2.57 -1.24", "O* 1.66 2.33 0.00 → 1.45 2.39 0.00", "O* -1.09 1.95 1.80 → -1.07 1.83 1.73", "O* -1.09 1.94 -1.80 → -1.02 1.76 -1.63", "O* -1.45 4.02 0.00 → -1.53 4.03 0.00", "O -1.00 -3.03 1.59 → -0.94 -2.97 1.52", "Sn -0.04 -3.87 0.00 → -0.04 -4.22 0.10", "O 0.80 4.55 -1.56 → 0.86 4.71 -1.59", "O 0.80 4.55 1.56 → 0.92 4.64 1.69", "Sn 2.38 -1.60 -1.59 → 2.58 -1.50 -1.71", "Sn -2.47 -1.59 -1.67 → -2.68 -1.55 -1.69", "O -3.31 2.30 0.00 → -3.34 2.27 0.01", "Sn -2.65 3.25 -1.72 → -2.52 3.23 -1.63", "Sn -2.65 3.25 1.72 → -2.55 3.26 1.65", "Sn 2.38 -1.61 1.59 → 2.40 -1.45 1.66", "Sn -0.12 0.91 3.22 → -0.12 0.81 3.23", "Sn -2.47 -1.60 1.66 → -2.54 -1.63 1.67", "O -1.50 -0.60 -3.18 → -1.57 -0.64 -3.16", "O 1.39 -2.50 -3.15 → 1.44 -2.42 -3.15"]}, "run_times": ["r²SCAN single point, in the DFT code, 2 runs (73 atoms): 7 to 11 s each on 16 vCPUs (AMD EPYC).", "HSE06 single point, in the DFT code, 2 runs (73 atoms): 31 to 35 s each on 16 vCPUs (AMD EPYC).", "RPA+ single point on r²SCAN's orbitals, in the DFT code, 6 runs (73 atoms): 842 to 1,133 s each on 32 vCPUs (AMD EPYC).", "RPA+ single point on HSE06's orbitals, in the DFT code, 2 runs (73 atoms): 1,099 to 1,197 s each on 32 vCPUs (AMD EPYC).", "CCSD(T) within RPA+ single point on HSE06's orbitals, in the DFT code, 3 runs (73 atoms): 5,751 to 6,511 s each on 60 vCPUs (Intel Xeon)."]}